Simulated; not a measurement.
{"formula": "Sr3GeS4", "space_group": "Pmn2_1", "property": "Raman spectrum", "method": {"name": "harmonic modes at Γ, from force constants by displacements in r²SCAN+rVV10, and Born charges and Raman tensors by perturbation theory in r²SCAN, with Placzek's formula for a powder's areas at 532 nm and 300 K, off resonance", "program": "The DFT code, with our own scripts for the modes, their symmetries and their areas", "known_error": "In our tests on 40 insulators, half of 110 measured Raman lines were met within 1.4%, and nine in ten within 7%; the line of largest area was the one that is measured strongest in 8 of 10 crystals (whose spectra we took from memory), and no efficiency was set against a measured one."}, "notes": ["Strongest means of largest area. Widths aren't calculated, and a narrow line may stand taller.", "Only a few kinds of bond are examined in naming a mode's motion, so it may also stretch others.", "Stability away from Γ wasn't calculated.", "The remaining notes are on the crystal's structure and ground state.", "The gap in r²SCAN+rVV10 is typically 20 to 30% too narrow, by our tests."], "caution": "Some of these results are doubtful; see the notes after them.", "structure": {"cell": {"a": 11.847, "b": 5.963, "c": 5.966}, "sites": [["Sr", "2a", 0, 0.2444, 0], ["Sr", "4b", 0.2499, 0.249, 0.4967], ["Ge", "2a", 0, 0.7767, 0.4672], ["S", "2a", 0, 0.1764, 0.4975], ["S", "2a", 0, 0.7471, 0.068], ["S", "4b", 0.2487, 0.7496, 0.4949]], "relaxed_in": "r²SCAN+rVV10", "starting_structure": "a calculated one from the Alexandria database"}, "values": {"lines_allowed_by_symmetry": 45, "strongest_line_cm-1": 271, "strongest_line_percent_of_area": 21, "strongest_line_efficiency_1e-9_per_cm_per_sr": 700, "total_efficiency_1e-9_per_cm_per_sr": 3300, "lines": [{"frequency_cm-1": 15, "symmetry": "B1", "area_percent_of_strongest": null, "kinetic_energy_and_motion": "Ge 69%, S 22%"}, {"frequency_cm-1": 17, "symmetry": "A2", "area_percent_of_strongest": null, "kinetic_energy_and_motion": "Ge 78%, S 21%"}, {"frequency_cm-1": 53, "symmetry": "A2", "area_percent_of_strongest": "<1", "kinetic_energy_and_motion": "Sr 74%, S 26%"}, {"frequency_cm-1": 58, "symmetry": "B1", "area_percent_of_strongest": 5, "kinetic_energy_and_motion": "Sr 73%, S 23%"}, {"frequency_cm-1": 59, "symmetry": "A1", "area_percent_of_strongest": 3, "kinetic_energy_and_motion": "Sr 50%, S 26%, Ge 25%"}, {"frequency_cm-1": 59, "symmetry": "B2", "area_percent_of_strongest": "<1", "kinetic_energy_and_motion": "Sr 52%, S 26%, Ge 22%"}, {"frequency_cm-1": 76, "symmetry": "A1", "area_percent_of_strongest": 16, "kinetic_energy_and_motion": "Sr 46%, Ge 29%, S 24%"}, {"frequency_cm-1": 78, "symmetry": "B2", "area_percent_of_strongest": 3, "kinetic_energy_and_motion": "Sr 43%, Ge 31%, S 26%"}, {"frequency_cm-1": 79, "symmetry": "A2", "area_percent_of_strongest": 2, "kinetic_energy_and_motion": "Sr 80%, S 19%"}, {"frequency_cm-1": 82, "symmetry": "B2", "area_percent_of_strongest": "<1", "kinetic_energy_and_motion": "Sr 53%, S 25%, Ge 22%"}, {"frequency_cm-1": 82, "symmetry": "A1", "area_percent_of_strongest": 4, "kinetic_energy_and_motion": "Sr 54%, S 26%, Ge 20%"}, {"frequency_cm-1": 95, "symmetry": "A2", "area_percent_of_strongest": "<1", "kinetic_energy_and_motion": "Sr 55%, S 37%"}, {"frequency_cm-1": 104, "symmetry": "A1", "area_percent_of_strongest": 10, "kinetic_energy_and_motion": "Sr 57%, Ge 26%, S 18%"}, {"frequency_cm-1": 105, "symmetry": "B2", "area_percent_of_strongest": 4, "kinetic_energy_and_motion": "Sr 55%, Ge 28%, S 18%"}, {"frequency_cm-1": 113, "symmetry": "B1", "area_percent_of_strongest": "<1", "kinetic_energy_and_motion": "Sr 85%, S 15%"}, {"frequency_cm-1": 115, "symmetry": "A2", "area_percent_of_strongest": "<1", "kinetic_energy_and_motion": "Sr 87%"}, {"frequency_cm-1": 122, "symmetry": "A1", "area_percent_of_strongest": 9, "kinetic_energy_and_motion": "Sr 84%"}, {"frequency_cm-1": 123, "symmetry": "B2", "area_percent_of_strongest": "<1", "kinetic_energy_and_motion": "Sr 85%"}, {"frequency_cm-1": 130, "symmetry": "B1", "area_percent_of_strongest": "<1", "kinetic_energy_and_motion": "Sr 85%"}, {"frequency_cm-1": 133, "symmetry": "B2", "area_percent_of_strongest": "<1", "kinetic_energy_and_motion": "Sr 77%, S 17%"}, {"frequency_cm-1": 133, "symmetry": "A1", "area_percent_of_strongest": "<1", "kinetic_energy_and_motion": "Sr 87%"}, {"frequency_cm-1": 164, "symmetry": "A2", "area_percent_of_strongest": 1, "kinetic_energy_and_motion": "S 48%, Sr 46%"}, {"frequency_cm-1": 164, "symmetry": "B1", "area_percent_of_strongest": 3, "kinetic_energy_and_motion": "S 50%, Sr 44%"}, {"frequency_cm-1": 175, "symmetry": "A1", "area_percent_of_strongest": 50, "kinetic_energy_and_motion": "S 96%"}, {"frequency_cm-1": 204, "symmetry": "B2", "area_percent_of_strongest": 1, "kinetic_energy_and_motion": "S 78%, Sr 21%"}, {"frequency_cm-1": 205, "symmetry": "A1", "area_percent_of_strongest": 6, "kinetic_energy_and_motion": "S 79%, Sr 21%"}, {"frequency_cm-1": 207, "symmetry": "B1", "area_percent_of_strongest": 2, "kinetic_energy_and_motion": "S 80%, Sr 20%"}, {"frequency_cm-1": 207, "symmetry": "A2", "area_percent_of_strongest": "<1", "kinetic_energy_and_motion": "S 78%, Sr 22%"}, {"frequency_cm-1": 211, "symmetry": "A1", "area_percent_of_strongest": 5, "kinetic_energy_and_motion": "S 79%, Sr 21%"}, {"frequency_cm-1": 211, "symmetry": "B2", "area_percent_of_strongest": 1, "kinetic_energy_and_motion": "S 79%, Sr 21%"}, {"frequency_cm-1": 216, "symmetry": "B1", "area_percent_of_strongest": 2, "kinetic_energy_and_motion": "S 90%"}, {"frequency_cm-1": 218, "symmetry": "A2", "area_percent_of_strongest": "<1", "kinetic_energy_and_motion": "S 83%, Sr 17%"}, {"frequency_cm-1": 224, "symmetry": "B2", "area_percent_of_strongest": 2, "kinetic_energy_and_motion": "S 86%"}, {"frequency_cm-1": 225, "symmetry": "A1", "area_percent_of_strongest": 16, "kinetic_energy_and_motion": "S 86%"}, {"frequency_cm-1": 228, "symmetry": "B2", "area_percent_of_strongest": 1, "kinetic_energy_and_motion": "S 85%"}, {"frequency_cm-1": 229, "symmetry": "A2", "area_percent_of_strongest": 8, "kinetic_energy_and_motion": "S 87%"}, {"frequency_cm-1": 230, "symmetry": "B1", "area_percent_of_strongest": 8, "kinetic_energy_and_motion": "S 92%"}, {"frequency_cm-1": 237, "symmetry": "A1", "area_percent_of_strongest": 93, "kinetic_energy_and_motion": "S 68%, Ge 30%; stretches Ge–S"}, {"frequency_cm-1": 238, "symmetry": "B1", "area_percent_of_strongest": 34, "kinetic_energy_and_motion": "S 88%"}, {"frequency_cm-1": 239, "symmetry": "B2", "area_percent_of_strongest": 7, "kinetic_energy_and_motion": "S 82%"}, {"frequency_cm-1": 239, "symmetry": "A1", "area_percent_of_strongest": 33, "kinetic_energy_and_motion": "S 84%"}, {"frequency_cm-1": 241, "symmetry": "B2", "area_percent_of_strongest": 4, "kinetic_energy_and_motion": "S 70%, Ge 27%; stretches Ge–S"}, {"frequency_cm-1": 256, "symmetry": "A2", "area_percent_of_strongest": 2, "kinetic_energy_and_motion": "S 90%"}, {"frequency_cm-1": 271, "symmetry": "B2", "area_percent_of_strongest": 30, "kinetic_energy_and_motion": "S 70%, Ge 30%; stretches Ge–S"}, {"frequency_cm-1": 271, "symmetry": "A1", "area_percent_of_strongest": 100, "kinetic_energy_and_motion": "S 71%, Ge 29%; stretches Ge–S"}], "optical_modes_by_where_symmetry_allows_them": {"Raman": "10A2", "Raman and infrared": "13A1 + 9B1 + 13B2"}, "mean_electronic_permittivity": 5.21}, "ground_state": {"method": "r²SCAN+rVV10", "program": "dft", "energy_above_hull_meV_per_atom": 56, "magnetic_order": "none"}, "notes_on_the_results": {"notes": ["Its lines under 50 cm⁻¹ aren't counted among the strongest, in the shares or in the efficiencies. They lie close to the laser's own line, and their areas go nearly as the inverse square of an unsure frequency. As calculated, and in percent of the strongest line above 50 cm⁻¹, those areas are 130 at 15 and 150 at 17 cm⁻¹.", "The line at 237 cm⁻¹ is 93% as strong as the strongest, so a small error could make them change places.", "A spectrum might not resolve the strongest and the line at 270.8 cm⁻¹. As one line, they would have an efficiency of 906 × 10⁻⁹ per cm and steradian, but only vibrations that symmetry makes equal count as one line here.", "In the vibration at 271 cm⁻¹, with the largest move of an atom taken as 0.1 Å, the first-order changes of length include +0.13 to +0.14 Å for Ge–S (2.39 Å long) and −0.04 to 0.00 Å for Sr–S (2.97 to 3.02 Å long, and changing most at 2.98).", "For the three strongest lines above 50 cm⁻¹, the sites with at least 15% of the kinetic energy are: S2 (33%), S1 (30%) and Ge (29%) in the A1 line at 271 cm⁻¹; S1 (44%), Ge (30%) and S2 (23%) in the A1 line at 237 cm⁻¹; S3 (91%) in the A1 line at 175 cm⁻¹. An element's sites are numbered in the structure's order.", "With a least direct gap of only 2.33 eV in r²SCAN+rVV10, the Raman strengths are rough, and in our test a gap of 1.2 eV gave ZnO the wrong strongest line. They grow fast as a gap narrows, so any error in the gap shows in them, and a laser of 2.33 eV that is near the real gap, or above it, gives other strengths, by resonance.", "The lowest frequency is too near zero to tell whether the crystal would distort, since for such a vibration a real one under 20 cm⁻¹ can't be told from an imaginary one.", "The polar mode at 15 cm⁻¹ is so soft that a small error in the forces would move it far.", "Polar modes are given at their transverse frequencies, with only the Raman area that is scattered within about 15 cm⁻¹ of those. Their longitudinal and oblique waves scatter at other frequencies, up to 313 cm⁻¹, and are left out of the lines, the total and the shares."]}, "run_times": {"this_property": ["r²SCAN+rVV10 finite-difference Γ-point phonons with their ground state (16 atoms, 48 k-points): 2.2 min on 16 vCPUs (AMD EPYC).", "r²SCAN DFPT permittivity and Born charges with their ground state (16 atoms, 48 k-points, further k-points of its own for the field's response): 51 s on 16 vCPUs (AMD EPYC).", "r²SCAN DFPT Raman tensors and χ⁽²⁾ with their ground state (16 atoms, 32 k-points, 196-point k-mesh for the density and further k-points of its own for the field's response): 15 min on 16 vCPUs (Intel Xeon).", "Together these used 4.8 vCPU-hours."]}}